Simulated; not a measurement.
{"material": "amorphous Mg₀.₅Ta₀.₅O₁.₂₇N₀.₃₂ on 4H-SiC", "family": "amorphous insulators on GaN and silicon carbide", "design": {"channel": "4H-SiC", "host": "Mg", "guest": "Ta", "share": 0.5, "nitrogen": 0.2}, "what": "one periodic stack of amorphous Mg₀.₅Ta₀.₅O₁.₂₇N₀.₃₂ and 4H-SiC(0001), with two interfaces", "formula": "Mg20Ta20C120H24N14O61Si120", "method": "Quenched from the melt with the learned potential PET-MAD, and partly relaxed in r²SCAN with the channel's inner planes held. The barriers use this stack's line-up, HSE06 edges for the channel, and dielectric-dependent PBE0 edges for the vibrating glass. The channel is two mirrored halves, whose backs are capped with hydrogen and face each other across a gap.", "check_against_measurements": {"summary": "Barriers for holes were compared with 18 photoemission values from three groups, mostly of simple oxides on GaN. A change of insulator within one group's values was 0.63 eV off, against 1.03 eV for predicting no change, but among the metal oxides alone it was hardly better than predicting no change. Barriers for electrons failed the same check (1.6 eV off, no better than no change), and oxynitrides, the interface's own dipole and the other properties are unchecked.", "properties": {"barrier for holes": {"bar": "missed, with an error in a change of 0.63 eV, where 0.5 was allowed and predicting no change gives 1.03", "least_change_taken_as_resolved": "0.65 eV"}}, "failed": {"barrier for electrons": "an error in a change of 1.63 eV, against a bar of 0.50 and 1.60 for predicting no change"}}, "known_limit": "Against 12 measured cases on GaN and SiC, ten of this method's conduction edges were within about 0.8 eV, as often high as low. MgO's was about 3 eV too low, and that of an oxide of Al and Ti 1.5 eV too high. So a change in the barrier for electrons between insulators was no better than predicting none.", "caveats": ["By our own rule, a cell is partly crystallised if its cations' strongest Bragg peak is over half a perfect crystal's. Glassy ones have 0.15 to 0.4 of it, and some lie between.", "The hybrid's gaps of these glasses can miss those of real films by about 2 eV either way. Silica's is 9.9 eV against a measured 8.9 (Afanas'ev and Stesmans, 2000), and MgO's barriers on GaN are 2.3 eV for holes and 0.1 for electrons, against a measured 1.2 and 2.8 (Supardan and colleagues, 2019)."], "why_null": "On GaN, this method put the conduction edge about 3 eV too low for MgO, and 1.5 eV too high for an oxide of Al and Ti, so it gives no barrier for electrons for insulators like those.", "quench_ps": 13.8, "partly_crystallised": false, "strongest_bragg_peak_of_the_cations": 0.274, "barriers_ev": {"electrons": null, "holes": 1.626}, "r2scan_gap_at_one_k_point_ev": 2.295, "largest_force_left_ev_angstrom": 0.914, "structure_from_learned_potential": {"lattice_angstrom": [[9.228, 5.328, 0.0], [-9.228, 5.328, 0.0], [0.0, 0.0, 45.457]], "sites_fractional": [["Si", 0.9956, 0.5016, 0.6046], ["Si", 0.1625, 0.8312, 0.6022], ["Si", 0.9935, 0.0002, 0.6019], ["Si", 0.1583, 0.332, 0.6033], ["Si", 0.3295, 0.666, 0.6023], ["Si", 0.3264, 0.1657, 0.6027], ["Si", 0.4967, 0.5034, 0.6025], ["Si", 0.6625, 0.8358, 0.602], ["Si", 0.4921, 0.0023, 0.602], ["Si", 0.6584, 0.334, 0.605], ["Si", 0.8304, 0.6726, 0.6044], ["Si", 0.8277, 0.168, 0.6026], ["C", 0.1636, 0.6658, 0.589], ["C", 0.3276, 0.0003, 0.5882], ["C", 0.1607, 0.1667, 0.589], ["C", 0.3286, 0.499, 0.5893], ["C", 0.4962, 0.8355, 0.5891], ["C", 0.495, 0.3348, 0.5895], ["C", 0.6632, 0.6693, 0.5892], ["C", 0.8282, 0.0006, 0.5887], ["C", 0.6607, 0.1691, 0.5896], ["C", 0.827, 0.5019, 0.5911], ["C", 0.9965, 0.8342, 0.5891], ["C", 0.9947, 0.3341, 0.589], ["Si", 0.166, 0.6661, 0.5476], ["Si", 0.3324, 0.0001, 0.5472], ["Si", 0.1656, 0.1666, 0.5475], ["Si", 0.3322, 0.4995, 0.5475], ["Si", 0.4994, 0.8338, 0.5473], ["Si", 0.4996, 0.3337, 0.5478], ["Si", 0.6663, 0.667, 0.5475], ["Si", 0.8326, 0.0001, 0.5472], ["Si", 0.6658, 0.1679, 0.5478], ["Si", 0.832, 0.5001, 0.5486], ["Si", 0.9993, 0.8331, 0.5475], ["Si", 0.9992, 0.3337, 0.5478], ["C", 0.1667, 0.5, 0.5337], ["C", 0.3333, 0.8333, 0.5337], ["C", 0.1667, 1.0, 0.5337], ["C", 0.3333, 0.3333, 0.5337], ["C", 0.5, 0.6667, 0.5337], ["C", 0.5, 0.1667, 0.5337], ["C", 0.6667, 0.5, 0.5337], ["C", 0.8333, 0.8333, 0.5337], ["C", 0.6667, 1.0, 0.5337], ["C", 0.8333, 0.3333, 0.5337], ["C", 0.0, 0.6667, 0.5337], ["C", 0.0, 0.1667, 0.5337], ["Si", 0.1667, 0.5, 0.4921], ["Si", 0.3333, 0.8333, 0.4921], ["Si", 0.1667, 1.0, 0.4921], ["Si", 0.3333, 0.3333, 0.4921], ["Si", 0.5, 0.6667, 0.4921], ["Si", 0.5, 0.1667, 0.4921], ["Si", 0.6667, 0.5, 0.4921], ["Si", 0.8333, 0.8333, 0.4921], ["Si", 0.6667, 1.0, 0.4921], ["Si", 0.8333, 0.3333, 0.4921], ["Si", 0.0, 0.6667, 0.4921], ["Si", 0.0, 0.1667, 0.4921], ["C", 0.1667, 0.6667, 0.4782], ["C", 0.3333, 0.0, 0.4782], ["C", 0.1667, 0.1667, 0.4782], ["C", 0.3333, 0.5, 0.4782], ["C", 0.5, 0.8333, 0.4782], ["C", 0.5, 0.3333, 0.4782], ["C", 0.6667, 0.6667, 0.4782], ["C", 0.8333, 0.0, 0.4782], ["C", 0.6667, 0.1667, 0.4782], ["C", 0.8333, 0.5, 0.4782], ["C", 0.0, 0.8333, 0.4782], ["C", 0.0, 0.3333, 0.4782], ["Si", 0.1667, 0.6667, 0.4367], ["Si", 0.3333, 0.0, 0.4367], ["Si", 0.1667, 0.1667, 0.4367], ["Si", 0.3333, 0.5, 0.4367], ["Si", 0.5, 0.8333, 0.4367], ["Si", 0.5, 0.3333, 0.4367], ["Si", 0.6667, 0.6667, 0.4367], ["Si", 0.8333, 0.0, 0.4367], ["Si", 0.6667, 0.1667, 0.4367], ["Si", 0.8333, 0.5, 0.4367], ["Si", 0.0, 0.8333, 0.4367], ["Si", 0.0, 0.3333, 0.4367], ["C", 1.0, 0.5, 0.423], ["C", 0.1667, 0.8333, 0.423], ["C", 0.0, 0.0, 0.423], ["C", 0.1667, 0.3333, 0.423], ["C", 0.3333, 0.6667, 0.423], ["C", 0.3333, 0.1667, 0.423], ["C", 0.5, 0.5, 0.423], ["C", 0.6667, 0.8333, 0.423], ["C", 0.5, 1.0, 0.423], ["C", 0.6667, 0.3333, 0.423], ["C", 0.8333, 0.6667, 0.423], ["C", 0.8333, 0.1667, 0.423], ["Si", 1.0, 0.5, 0.3813], ["Si", 0.1667, 0.8333, 0.3813], ["Si", 0.0, 0.0, 0.3813], ["Si", 0.1667, 0.3333, 0.3813], ["Si", 0.3333, 0.6667, 0.3813], ["Si", 0.3333, 0.1667, 0.3813], ["Si", 0.5, 0.5, 0.3813], ["Si", 0.6667, 0.8333, 0.3813], ["Si", 0.5, 1.0, 0.3813], ["Si", 0.6667, 0.3333, 0.3813], ["Si", 0.8333, 0.6667, 0.3813], ["Si", 0.8333, 0.1667, 0.3813], ["C", 0.1667, 0.6667, 0.3674], ["C", 0.3333, 0.0, 0.3674], ["C", 0.1667, 0.1667, 0.3674], ["C", 0.3333, 0.5, 0.3674], ["C", 0.5, 0.8333, 0.3674], ["C", 0.5, 0.3333, 0.3674], ["C", 0.6667, 0.6667, 0.3674], ["C", 0.8333, 0.0, 0.3674], ["C", 0.6667, 0.1667, 0.3674], ["C", 0.8333, 0.5, 0.3674], ["C", 0.0, 0.8333, 0.3674], ["C", 0.0, 0.3333, 0.3674], ["H", 0.1667, 0.6667, 0.3439], ["H", 0.3333, 0.0, 0.3439], ["H", 0.1667, 0.1667, 0.3439], ["H", 0.3333, 0.5, 0.3439], ["H", 0.5, 0.8333, 0.3439], ["H", 0.5, 0.3333, 0.3439], ["H", 0.6667, 0.6667, 0.3439], ["H", 0.8333, 0.0, 0.3439], ["H", 0.6667, 0.1667, 0.3439], ["H", 0.8333, 0.5, 0.3439], ["H", 0.0, 0.8333, 0.3439], ["H", 0.0, 0.3333, 0.3439], ["Si", 0.9969, 0.5003, 0.0016], ["Si", 0.1642, 0.8307, 0.9997], ["Si", 0.0048, 0.0088, 0.9978], ["Si", 0.1702, 0.342, 0.0017], ["Si", 0.3393, 0.6786, 0.0006], ["Si", 0.3338, 0.1713, 0.0003], ["Si", 0.5068, 0.5041, 0.9997], ["Si", 0.6685, 0.8389, 0.9989], ["Si", 0.5029, 0.0046, 0.0008], ["Si", 0.6676, 0.3356, 0.9988], ["Si", 0.8389, 0.6699, 0.9986], ["Si", 0.8361, 0.1718, 0.0003], ["C", 0.167, 0.6673, 0.0141], ["C", 0.3325, 0.002, 0.0129], ["C", 0.1683, 0.1726, 0.0137], ["C", 0.339, 0.5079, 0.0134], ["C", 0.5046, 0.8397, 0.0148], ["C", 0.5008, 0.3354, 0.0137], ["C", 0.6719, 0.6721, 0.0125], ["C", 0.8366, 0.0041, 0.0127], ["C", 0.6694, 0.1705, 0.0138], ["C", 0.8329, 0.5031, 0.0143], ["C", 0.0018, 0.8395, 0.0127], ["C", 0.0019, 0.3367, 0.0146], ["Si", 0.1667, 0.6668, 0.0556], ["Si", 0.333, 0.0003, 0.0551], ["Si", 0.1666, 0.1672, 0.0554], ["Si", 0.3346, 0.5015, 0.0553], ["Si", 0.5011, 0.8344, 0.0557], ["Si", 0.5002, 0.3337, 0.0552], ["Si", 0.668, 0.6677, 0.0547], ["Si", 0.8339, 0.0003, 0.0548], ["Si", 0.6672, 0.1674, 0.0553], ["Si", 0.8328, 0.5007, 0.0554], ["Si", 0.9999, 0.8345, 0.0547], ["Si", 0.0001, 0.3337, 0.0559], ["C", 0.1667, 0.5, 0.0691], ["C", 0.3333, 0.8333, 0.0691], ["C", 0.1667, 1.0, 0.0691], ["C", 0.3333, 0.3333, 0.0691], ["C", 0.5, 0.6667, 0.0691], ["C", 0.5, 0.1667, 0.0691], ["C", 0.6667, 0.5, 0.0691], ["C", 0.8333, 0.8333, 0.0691], ["C", 0.6667, 1.0, 0.0691], ["C", 0.8333, 0.3333, 0.0691], ["C", 0.0, 0.6667, 0.0691], ["C", 0.0, 0.1667, 0.0691], ["Si", 0.1667, 0.5, 0.1108], ["Si", 0.3333, 0.8333, 0.1108], ["Si", 0.1667, 1.0, 0.1108], ["Si", 0.3333, 0.3333, 0.1108], ["Si", 0.5, 0.6667, 0.1108], ["Si", 0.5, 0.1667, 0.1108], ["Si", 0.6667, 0.5, 0.1108], ["Si", 0.8333, 0.8333, 0.1108], ["Si", 0.6667, 1.0, 0.1108], ["Si", 0.8333, 0.3333, 0.1108], ["Si", 0.0, 0.6667, 0.1108], ["Si", 0.0, 0.1667, 0.1108], ["C", 0.1667, 0.6667, 0.1247], ["C", 0.3333, 0.0, 0.1247], ["C", 0.1667, 0.1667, 0.1247], ["C", 0.3333, 0.5, 0.1247], ["C", 0.5, 0.8333, 0.1247], ["C", 0.5, 0.3333, 0.1247], ["C", 0.6667, 0.6667, 0.1247], ["C", 0.8333, 0.0, 0.1247], ["C", 0.6667, 0.1667, 0.1247], ["C", 0.8333, 0.5, 0.1247], ["C", 0.0, 0.8333, 0.1247], ["C", 0.0, 0.3333, 0.1247], ["Si", 0.1667, 0.6667, 0.1662], ["Si", 0.3333, 0.0, 0.1662], ["Si", 0.1667, 0.1667, 0.1662], ["Si", 0.3333, 0.5, 0.1662], ["Si", 0.5, 0.8333, 0.1662], ["Si", 0.5, 0.3333, 0.1662], ["Si", 0.6667, 0.6667, 0.1662], ["Si", 0.8333, 0.0, 0.1662], ["Si", 0.6667, 0.1667, 0.1662], ["Si", 0.8333, 0.5, 0.1662], ["Si", 0.0, 0.8333, 0.1662], ["Si", 0.0, 0.3333, 0.1662], ["C", 1.0, 0.5, 0.1799], ["C", 0.1667, 0.8333, 0.1799], ["C", 0.0, 0.0, 0.1799], ["C", 0.1667, 0.3333, 0.1799], ["C", 0.3333, 0.6667, 0.1799], ["C", 0.3333, 0.1667, 0.1799], ["C", 0.5, 0.5, 0.1799], ["C", 0.6667, 0.8333, 0.1799], ["C", 0.5, 1.0, 0.1799], ["C", 0.6667, 0.3333, 0.1799], ["C", 0.8333, 0.6667, 0.1799], ["C", 0.8333, 0.1667, 0.1799], ["Si", 1.0, 0.5, 0.2216], ["Si", 0.1667, 0.8333, 0.2216], ["Si", 0.0, 0.0, 0.2216], ["Si", 0.1667, 0.3333, 0.2216], ["Si", 0.3333, 0.6667, 0.2216], ["Si", 0.3333, 0.1667, 0.2216], ["Si", 0.5, 0.5, 0.2216], ["Si", 0.6667, 0.8333, 0.2216], ["Si", 0.5, 1.0, 0.2216], ["Si", 0.6667, 0.3333, 0.2216], ["Si", 0.8333, 0.6667, 0.2216], ["Si", 0.8333, 0.1667, 0.2216], ["C", 0.1667, 0.6667, 0.2354], ["C", 0.3333, 0.0, 0.2354], ["C", 0.1667, 0.1667, 0.2354], ["C", 0.3333, 0.5, 0.2354], ["C", 0.5, 0.8333, 0.2354], ["C", 0.5, 0.3333, 0.2354], ["C", 0.6667, 0.6667, 0.2354], ["C", 0.8333, 0.0, 0.2354], ["C", 0.6667, 0.1667, 0.2354], ["C", 0.8333, 0.5, 0.2354], ["C", 0.0, 0.8333, 0.2354], ["C", 0.0, 0.3333, 0.2354], ["H", 0.1667, 0.6667, 0.259], ["H", 0.3333, 0.0, 0.259], ["H", 0.1667, 0.1667, 0.259], ["H", 0.3333, 0.5, 0.259], ["H", 0.5, 0.8333, 0.259], ["H", 0.5, 0.3333, 0.259], ["H", 0.6667, 0.6667, 0.259], ["H", 0.8333, 0.0, 0.259], ["H", 0.6667, 0.1667, 0.259], ["H", 0.8333, 0.5, 0.259], ["H", 0.0, 0.8333, 0.259], ["H", 0.0, 0.3333, 0.259], ["N", 0.6351, 0.1578, 0.8561], ["Ta", 0.7727, 0.1739, 0.7165], ["Ta", 0.7108, 0.6427, 0.7288], ["N", 0.968, 0.4549, 0.759], ["O", 0.0176, 0.0331, 0.9613], ["Mg", 0.1483, 0.8996, 0.7184], ["O", 0.111, 0.7104, 0.729], ["N", 0.9078, 0.276, 0.8113], ["O", 0.772, 0.9385, 0.8354], ["O", 0.4987, 0.9988, 0.9649], ["Ta", 0.831, 0.8779, 0.6702], ["O", 0.3062, 0.5088, 0.8519], ["Ta", 0.205, 0.1482, 0.7721], ["O", 0.5233, 0.7502, 0.8084], ["O", 0.3164, 0.1697, 0.9636], ["O", 0.5348, 0.5014, 0.7418], ["N", 0.8116, 0.5346, 0.9077], ["O", 0.3462, 0.6749, 0.6385], ["Ta", 0.8151, 0.5625, 0.8038], ["N", 0.3242, 0.7991, 0.8344], ["N", 0.6634, 0.6969, 0.6886], ["O", 0.0739, 0.5257, 0.9175], ["O", 0.7971, 0.4506, 0.8427], ["O", 0.5467, 0.2935, 0.8965], ["N", 0.7425, 0.6735, 0.8171], ["Ta", 0.1246, 0.6523, 0.7692], ["O", 0.086, 0.1283, 0.8635], ["Ta", 0.2043, 0.2193, 0.9352], ["O", 0.3584, 0.6988, 0.9647], ["Ta", 0.4656, 0.1667, 0.6696], ["Mg", 0.5629, 0.939, 0.8334], ["Ta", 0.7129, 0.2373, 0.8182], ["Mg", 0.4432, 0.0855, 0.8806], ["O", 0.0886, 0.1856, 0.7989], ["N", 0.3234, 0.1627, 0.6403], ["O", 0.4291, 0.6826, 0.9111], ["O", 0.0327, 0.2115, 0.9189], ["O", 0.1527, 0.8084, 0.9642], ["Mg", 0.711, 0.8115, 0.7919], ["O", 0.4975, 0.5138, 0.6394], ["O", 0.784, 0.5443, 0.7046], ["O", 0.8226, 0.6895, 0.6402], ["Ta", 0.733, 0.3647, 0.8822], ["O", 0.7656, 0.8189, 0.7504], ["Mg", 0.9819, 0.332, 0.6584], ["Ta", 0.9804, 0.6423, 0.9322], ["O", 0.9967, 0.499, 0.6396], ["O", 0.8536, 0.1901, 0.9642], ["O", 0.6758, 0.9695, 0.9136], ["O", 0.6661, 0.8523, 0.9629], ["Ta", 0.4207, 0.5434, 0.8859], ["O", 0.8959, 0.157, 0.7494], ["O", 0.0867, 0.9972, 0.7471], ["Mg", 0.6989, 0.5197, 0.6643], ["Ta", 0.0264, 0.3274, 0.7753], ["Ta", 0.7921, 0.7924, 0.8559], ["O", 0.1776, 0.3567, 0.9645], ["O", 0.8216, 0.1616, 0.6381], ["Ta", 0.9629, 0.3348, 0.9342], ["O", 0.6546, 0.3557, 0.7958], ["O", 0.301, 0.9885, 0.6873], ["O", 0.6134, 0.1346, 0.6868], ["Mg", 0.6511, 0.0112, 0.6605], ["O", 0.991, 0.8936, 0.6925], ["N", 0.9119, 0.3371, 0.6993], ["N", 0.3488, 0.3911, 0.9138], ["O", 0.8203, 0.2788, 0.9059], ["O", 0.8553, 0.6651, 0.9625], ["O", 0.9824, 0.9902, 0.6386], ["O", 0.6639, 0.335, 0.9639], ["O", 0.7899, 0.5786, 0.7615], ["Mg", 0.9144, 0.9981, 0.7311], ["O", 0.9948, 0.8412, 0.8451], ["Mg", 0.6052, 0.3526, 0.7537], ["O", 0.3444, 0.4936, 0.6893], ["O", 0.0832, 0.8098, 0.9102], ["Mg", 0.9672, 0.1442, 0.8337], ["Mg", 0.84, 0.9666, 0.9335], ["O", 0.2545, 0.9785, 0.8595], ["Ta", 0.3329, 0.6393, 0.8196], ["N", 0.8761, 0.8793, 0.8925], ["Mg", 0.1453, 0.9773, 0.658], ["Mg", 0.6124, 0.4341, 0.9364], ["Ta", 0.0827, 0.9712, 0.8801], ["Mg", 0.3578, 0.5362, 0.9476], ["O", 0.2834, 0.8607, 0.7775], ["O", 0.6344, 0.3295, 0.6418], ["O", 0.3932, 0.2027, 0.7569], ["Ta", 0.5112, 0.8776, 0.9342], ["O", 0.5941, 0.0597, 0.7984], ["O", 0.2278, 0.0881, 0.9112], ["N", 0.2119, 0.541, 0.7868], ["O", 0.4454, 0.3041, 0.6916], ["O", 0.1658, 0.8298, 0.6379], ["Ta", 0.4777, 0.6618, 0.67], ["Mg", 0.2684, 0.9615, 0.9375], ["Mg", 0.3555, 0.379, 0.7226], ["O", 0.1535, 0.3283, 0.6394], ["O", 0.6426, 0.1958, 0.7429], ["Mg", 0.9457, 0.5204, 0.7166], ["O", 0.6105, 0.626, 0.8725], ["N", 0.8038, 0.0121, 0.693], ["Ta", 0.1938, 0.8707, 0.8214], ["N", 0.0303, 0.6905, 0.8028], ["O", 0.4692, 0.8168, 0.6854], ["O", 0.1973, 0.3058, 0.7508], ["O", 0.2428, 0.051, 0.8043], ["O", 0.509, 0.5041, 0.9637], ["Mg", 0.324, 0.3428, 0.6584], ["O", 0.4058, 0.9423, 0.9118], ["Mg", 0.3195, 0.8303, 0.6614], ["O", 0.6626, 0.8416, 0.6394], ["O", 0.9816, 0.4867, 0.9654], ["O", 0.4834, 0.0028, 0.6385], ["Mg", 0.4636, 0.0543, 0.7673]]}, "structure_after_r2scan": {"lattice_angstrom": [[9.228, 5.328, 0.0], [-9.228, 5.328, 0.0], [0.0, 0.0, 45.457]], "sites_fractional": [["Si", 0.9894, 0.4981, 0.6045], ["Si", 0.1616, 0.8283, 0.6024], ["Si", 0.9937, 0.9977, 0.6021], ["Si", 0.1589, 0.3309, 0.6034], ["Si", 0.3287, 0.6627, 0.6026], ["Si", 0.3266, 0.163, 0.603], ["Si", 0.4949, 0.5013, 0.6023], ["Si", 0.6623, 0.8328, 0.602], ["Si", 0.4925, 0.9996, 0.602], ["Si", 0.6559, 0.3295, 0.6042], ["Si", 0.8285, 0.6706, 0.6036], ["Si", 0.8266, 0.1645, 0.6029], ["C", 0.1607, 0.6615, 0.5896], ["C", 0.3272, 0.9974, 0.5883], ["C", 0.1606, 0.165, 0.5893], ["C", 0.3274, 0.497, 0.5888], ["C", 0.4957, 0.8328, 0.5893], ["C", 0.4938, 0.3327, 0.5895], ["C", 0.662, 0.6671, 0.589], ["C", 0.8282, 0.9985, 0.5888], ["C", 0.6607, 0.1662, 0.5894], ["C", 0.8244, 0.4994, 0.5905], ["C", 0.9964, 0.8322, 0.5889], ["C", 0.9938, 0.3329, 0.5897], ["Si", 0.1654, 0.6651, 0.5478], ["Si", 0.3323, 0.9996, 0.5473], ["Si", 0.1657, 0.1663, 0.5477], ["Si", 0.3319, 0.4991, 0.5475], ["Si", 0.4994, 0.8333, 0.5475], ["Si", 0.4991, 0.3332, 0.5478], ["Si", 0.666, 0.6666, 0.5474], ["Si", 0.8325, 0.9997, 0.5474], ["Si", 0.6657, 0.1671, 0.5477], ["Si", 0.8314, 0.4997, 0.5482], ["Si", 0.9995, 0.833, 0.5475], ["Si", 0.9992, 0.3336, 0.548], ["C", 0.1667, 0.5, 0.5337], ["C", 0.3333, 0.8333, 0.5337], ["C", 0.1667, 1.0, 0.5337], ["C", 0.3333, 0.3333, 0.5337], ["C", 0.5, 0.6667, 0.5337], ["C", 0.5, 0.1667, 0.5337], ["C", 0.6667, 0.5, 0.5337], ["C", 0.8333, 0.8333, 0.5337], ["C", 0.6667, 1.0, 0.5337], ["C", 0.8333, 0.3333, 0.5337], ["C", 0.0, 0.6667, 0.5337], ["C", 0.0, 0.1667, 0.5337], ["Si", 0.1667, 0.5, 0.4921], ["Si", 0.3333, 0.8333, 0.4921], ["Si", 0.1667, 1.0, 0.4921], ["Si", 0.3333, 0.3333, 0.4921], ["Si", 0.5, 0.6667, 0.4921], ["Si", 0.5, 0.1667, 0.4921], ["Si", 0.6667, 0.5, 0.4921], ["Si", 0.8333, 0.8333, 0.4921], ["Si", 0.6667, 1.0, 0.4921], ["Si", 0.8333, 0.3333, 0.4921], ["Si", 0.0, 0.6667, 0.4921], ["Si", 0.0, 0.1667, 0.4921], ["C", 0.1667, 0.6667, 0.4782], ["C", 0.3333, 0.0, 0.4782], ["C", 0.1667, 0.1667, 0.4782], ["C", 0.3333, 0.5, 0.4782], ["C", 0.5, 0.8333, 0.4782], ["C", 0.5, 0.3333, 0.4782], ["C", 0.6667, 0.6667, 0.4782], ["C", 0.8333, 0.0, 0.4782], ["C", 0.6667, 0.1667, 0.4782], ["C", 0.8333, 0.5, 0.4782], ["C", 0.0, 0.8333, 0.4782], ["C", 0.0, 0.3333, 0.4782], ["Si", 0.1667, 0.6667, 0.4367], ["Si", 0.3333, 0.0, 0.4367], ["Si", 0.1667, 0.1667, 0.4367], ["Si", 0.3333, 0.5, 0.4367], ["Si", 0.5, 0.8333, 0.4367], ["Si", 0.5, 0.3333, 0.4367], ["Si", 0.6667, 0.6667, 0.4367], ["Si", 0.8333, 0.0, 0.4367], ["Si", 0.6667, 0.1667, 0.4367], ["Si", 0.8333, 0.5, 0.4367], ["Si", 0.0, 0.8333, 0.4367], ["Si", 0.0, 0.3333, 0.4367], ["C", 1.0, 0.5, 0.423], ["C", 0.1667, 0.8333, 0.423], ["C", 0.0, 0.0, 0.423], ["C", 0.1667, 0.3333, 0.423], ["C", 0.3333, 0.6667, 0.423], ["C", 0.3333, 0.1667, 0.423], ["C", 0.5, 0.5, 0.423], ["C", 0.6667, 0.8333, 0.423], ["C", 0.5, 1.0, 0.423], ["C", 0.6667, 0.3333, 0.423], ["C", 0.8333, 0.6667, 0.423], ["C", 0.8333, 0.1667, 0.423], ["Si", 1.0, 0.5, 0.3813], ["Si", 0.1667, 0.8333, 0.3813], ["Si", 0.0, 0.0, 0.3813], ["Si", 0.1667, 0.3333, 0.3813], ["Si", 0.3333, 0.6667, 0.3813], ["Si", 0.3333, 0.1667, 0.3813], ["Si", 0.5, 0.5, 0.3813], ["Si", 0.6667, 0.8333, 0.3813], ["Si", 0.5, 1.0, 0.3813], ["Si", 0.6667, 0.3333, 0.3813], ["Si", 0.8333, 0.6667, 0.3813], ["Si", 0.8333, 0.1667, 0.3813], ["C", 0.1667, 0.6667, 0.3674], ["C", 0.3333, 0.0, 0.3674], ["C", 0.1667, 0.1667, 0.3674], ["C", 0.3333, 0.5, 0.3674], ["C", 0.5, 0.8333, 0.3674], ["C", 0.5, 0.3333, 0.3674], ["C", 0.6667, 0.6667, 0.3674], ["C", 0.8333, 0.0, 0.3674], ["C", 0.6667, 0.1667, 0.3674], ["C", 0.8333, 0.5, 0.3674], ["C", 0.0, 0.8333, 0.3674], ["C", 0.0, 0.3333, 0.3674], ["H", 0.1667, 0.6667, 0.3439], ["H", 0.3333, 0.0, 0.3439], ["H", 0.1667, 0.1667, 0.3439], ["H", 0.3333, 0.5, 0.3439], ["H", 0.5, 0.8333, 0.3439], ["H", 0.5, 0.3333, 0.3439], ["H", 0.6667, 0.6667, 0.3439], ["H", 0.8333, 0.0, 0.3439], ["H", 0.6667, 0.1667, 0.3439], ["H", 0.8333, 0.5, 0.3439], ["H", 0.0, 0.8333, 0.3439], ["H", 0.0, 0.3333, 0.3439], ["Si", 0.9986, 0.4963, 0.0016], ["Si", 0.1655, 0.8283, 0.9992], ["Si", 0.0055, 0.0041, 0.9984], ["Si", 0.1706, 0.3368, 0.0016], ["Si", 0.3406, 0.6737, 0.0001], ["Si", 0.3359, 0.1691, 0.0013], ["Si", 0.5081, 0.5022, 0.9996], ["Si", 0.6706, 0.8358, 0.9994], ["Si", 0.5041, 0.9998, 0.0006], ["Si", 0.6676, 0.3313, 0.9991], ["Si", 0.841, 0.666, 0.9984], ["Si", 0.8368, 0.1681, 0.0009], ["C", 0.1687, 0.665, 0.0135], ["C", 0.3344, 0.999, 0.0129], ["C", 0.169, 0.169, 0.014], ["C", 0.3391, 0.5039, 0.0132], ["C", 0.5051, 0.8355, 0.0146], ["C", 0.5024, 0.334, 0.0141], ["C", 0.674, 0.6695, 0.0126], ["C", 0.8377, 0.0011, 0.0131], ["C", 0.6694, 0.1665, 0.0137], ["C", 0.8344, 0.4994, 0.0142], ["C", 0.003, 0.8355, 0.0126], ["C", 0.0033, 0.3334, 0.0148], ["Si", 0.167, 0.6664, 0.0553], ["Si", 0.3332, 0.9995, 0.0551], ["Si", 0.1665, 0.1668, 0.0555], ["Si", 0.3346, 0.5008, 0.0552], ["Si", 0.5011, 0.8337, 0.0556], ["Si", 0.5005, 0.3336, 0.0553], ["Si", 0.6684, 0.6672, 0.0547], ["Si", 0.834, 0.9998, 0.055], ["Si", 0.667, 0.1666, 0.0553], ["Si", 0.833, 0.5, 0.0553], ["Si", 0.0, 0.8336, 0.0547], ["Si", 0.0004, 0.3332, 0.0559], ["C", 0.1667, 0.5, 0.0691], ["C", 0.3333, 0.8333, 0.0691], ["C", 0.1667, 1.0, 0.0691], ["C", 0.3333, 0.3333, 0.0691], ["C", 0.5, 0.6667, 0.0691], ["C", 0.5, 0.1667, 0.0691], ["C", 0.6667, 0.5, 0.0691], ["C", 0.8333, 0.8333, 0.0691], ["C", 0.6667, 1.0, 0.0691], ["C", 0.8333, 0.3333, 0.0691], ["C", 0.0, 0.6667, 0.0691], ["C", 0.0, 0.1667, 0.0691], ["Si", 0.1667, 0.5, 0.1108], ["Si", 0.3333, 0.8333, 0.1108], ["Si", 0.1667, 1.0, 0.1108], ["Si", 0.3333, 0.3333, 0.1108], ["Si", 0.5, 0.6667, 0.1108], ["Si", 0.5, 0.1667, 0.1108], ["Si", 0.6667, 0.5, 0.1108], ["Si", 0.8333, 0.8333, 0.1108], ["Si", 0.6667, 1.0, 0.1108], ["Si", 0.8333, 0.3333, 0.1108], ["Si", 0.0, 0.6667, 0.1108], ["Si", 0.0, 0.1667, 0.1108], ["C", 0.1667, 0.6667, 0.1247], ["C", 0.3333, 0.0, 0.1247], ["C", 0.1667, 0.1667, 0.1247], ["C", 0.3333, 0.5, 0.1247], ["C", 0.5, 0.8333, 0.1247], ["C", 0.5, 0.3333, 0.1247], ["C", 0.6667, 0.6667, 0.1247], ["C", 0.8333, 0.0, 0.1247], ["C", 0.6667, 0.1667, 0.1247], ["C", 0.8333, 0.5, 0.1247], ["C", 0.0, 0.8333, 0.1247], ["C", 0.0, 0.3333, 0.1247], ["Si", 0.1667, 0.6667, 0.1662], ["Si", 0.3333, 0.0, 0.1662], ["Si", 0.1667, 0.1667, 0.1662], ["Si", 0.3333, 0.5, 0.1662], ["Si", 0.5, 0.8333, 0.1662], ["Si", 0.5, 0.3333, 0.1662], ["Si", 0.6667, 0.6667, 0.1662], ["Si", 0.8333, 0.0, 0.1662], ["Si", 0.6667, 0.1667, 0.1662], ["Si", 0.8333, 0.5, 0.1662], ["Si", 0.0, 0.8333, 0.1662], ["Si", 0.0, 0.3333, 0.1662], ["C", 1.0, 0.5, 0.1799], ["C", 0.1667, 0.8333, 0.1799], ["C", 0.0, 0.0, 0.1799], ["C", 0.1667, 0.3333, 0.1799], ["C", 0.3333, 0.6667, 0.1799], ["C", 0.3333, 0.1667, 0.1799], ["C", 0.5, 0.5, 0.1799], ["C", 0.6667, 0.8333, 0.1799], ["C", 0.5, 1.0, 0.1799], ["C", 0.6667, 0.3333, 0.1799], ["C", 0.8333, 0.6667, 0.1799], ["C", 0.8333, 0.1667, 0.1799], ["Si", 1.0, 0.5, 0.2216], ["Si", 0.1667, 0.8333, 0.2216], ["Si", 0.0, 0.0, 0.2216], ["Si", 0.1667, 0.3333, 0.2216], ["Si", 0.3333, 0.6667, 0.2216], ["Si", 0.3333, 0.1667, 0.2216], ["Si", 0.5, 0.5, 0.2216], ["Si", 0.6667, 0.8333, 0.2216], ["Si", 0.5, 1.0, 0.2216], ["Si", 0.6667, 0.3333, 0.2216], ["Si", 0.8333, 0.6667, 0.2216], ["Si", 0.8333, 0.1667, 0.2216], ["C", 0.1667, 0.6667, 0.2354], ["C", 0.3333, 0.0, 0.2354], ["C", 0.1667, 0.1667, 0.2354], ["C", 0.3333, 0.5, 0.2354], ["C", 0.5, 0.8333, 0.2354], ["C", 0.5, 0.3333, 0.2354], ["C", 0.6667, 0.6667, 0.2354], ["C", 0.8333, 0.0, 0.2354], ["C", 0.6667, 0.1667, 0.2354], ["C", 0.8333, 0.5, 0.2354], ["C", 0.0, 0.8333, 0.2354], ["C", 0.0, 0.3333, 0.2354], ["H", 0.1667, 0.6667, 0.259], ["H", 0.3333, 0.0, 0.259], ["H", 0.1667, 0.1667, 0.259], ["H", 0.3333, 0.5, 0.259], ["H", 0.5, 0.8333, 0.259], ["H", 0.5, 0.3333, 0.259], ["H", 0.6667, 0.6667, 0.259], ["H", 0.8333, 0.0, 0.259], ["H", 0.6667, 0.1667, 0.259], ["H", 0.8333, 0.5, 0.259], ["H", 0.0, 0.8333, 0.259], ["H", 0.0, 0.3333, 0.259], ["N", 0.6663, 0.1382, 0.8559], ["Ta", 0.7893, 0.1653, 0.7163], ["Ta", 0.7243, 0.6289, 0.7264], ["N", 0.99, 0.4371, 0.7626], ["O", 0.0187, 0.0236, 0.9621], ["Mg", 0.1525, 0.8739, 0.7167], ["O", 0.1267, 0.6914, 0.7304], ["N", 0.9378, 0.2546, 0.8125], ["O", 0.7998, 0.9124, 0.8354], ["O", 0.4956, 0.9867, 0.9644], ["Ta", 0.8328, 0.8661, 0.6699], ["O", 0.3321, 0.4955, 0.852], ["Ta", 0.2245, 0.1238, 0.7718], ["O", 0.5509, 0.7317, 0.8082], ["O", 0.3221, 0.1654, 0.9648], ["O", 0.5531, 0.4823, 0.741], ["N", 0.8275, 0.5217, 0.9086], ["O", 0.3426, 0.6689, 0.6388], ["Ta", 0.842, 0.54, 0.8017], ["N", 0.3549, 0.785, 0.8357], ["N", 0.6649, 0.6933, 0.6905], ["O", 0.0873, 0.5118, 0.9182], ["O", 0.8267, 0.4323, 0.8424], ["O", 0.5567, 0.2807, 0.8885], ["N", 0.7719, 0.6509, 0.8163], ["Ta", 0.1562, 0.637, 0.7696], ["O", 0.1153, 0.1134, 0.8642], ["Ta", 0.2058, 0.2013, 0.9355], ["O", 0.3618, 0.6887, 0.964], ["Ta", 0.47, 0.1613, 0.6699], ["Mg", 0.5965, 0.9206, 0.8338], ["Ta", 0.743, 0.2191, 0.8185], ["Mg", 0.4718, 0.0683, 0.8784], ["O", 0.1047, 0.1526, 0.7988], ["N", 0.3267, 0.1597, 0.6405], ["O", 0.4464, 0.6672, 0.9108], ["O", 0.0311, 0.1904, 0.9193], ["O", 0.1587, 0.8117, 0.9632], ["Mg", 0.7403, 0.7918, 0.7925], ["O", 0.4876, 0.5123, 0.6386], ["O", 0.8173, 0.5543, 0.7018], ["O", 0.8245, 0.683, 0.6397], ["Ta", 0.7485, 0.3544, 0.8816], ["O", 0.789, 0.7997, 0.7502], ["Mg", 0.9829, 0.3281, 0.6582], ["Ta", 0.0031, 0.6339, 0.9315], ["O", 0.9656, 0.4879, 0.6402], ["O", 0.8537, 0.1824, 0.9648], ["O", 0.6853, 0.9488, 0.9125], ["O", 0.6708, 0.8482, 0.9632], ["Ta", 0.44, 0.5243, 0.8862], ["O", 0.9196, 0.147, 0.7479], ["O", 0.1052, 0.9779, 0.7462], ["Mg", 0.7956, 0.5077, 0.6598], ["Ta", 0.0512, 0.3077, 0.7762], ["Ta", 0.8174, 0.7649, 0.8564], ["O", 0.1764, 0.3452, 0.9641], ["O", 0.8212, 0.1579, 0.6384], ["Ta", 0.9691, 0.3194, 0.935], ["O", 0.6759, 0.3334, 0.7968], ["O", 0.3059, 0.9786, 0.6865], ["O", 0.6223, 0.1349, 0.6873], ["Mg", 0.6518, 0.0038, 0.6611], ["O", 0.9942, 0.883, 0.6925], ["N", 0.9214, 0.3351, 0.7], ["N", 0.3445, 0.3709, 0.9138], ["O", 0.8249, 0.2635, 0.9076], ["O", 0.8539, 0.6543, 0.9619], ["O", 0.9847, 0.9853, 0.6387], ["O", 0.6613, 0.3286, 0.9642], ["O", 0.8069, 0.5479, 0.7592], ["Mg", 0.9312, 0.9824, 0.7302], ["O", 0.0203, 0.8141, 0.8465], ["Mg", 0.6173, 0.3353, 0.7557], ["O", 0.349, 0.4907, 0.6901], ["O", 0.1041, 0.7838, 0.9065], ["Mg", 0.9905, 0.1191, 0.8345], ["Mg", 0.8529, 0.9536, 0.9319], ["O", 0.2797, 0.9652, 0.8599], ["Ta", 0.3609, 0.6247, 0.8193], ["N", 0.899, 0.863, 0.8924], ["Mg", 0.1496, 0.9751, 0.6581], ["Mg", 0.6723, 0.4849, 0.9426], ["Ta", 0.1076, 0.9536, 0.8806], ["Mg", 0.3547, 0.5221, 0.9465], ["O", 0.3182, 0.8343, 0.7786], ["O", 0.6383, 0.3227, 0.6413], ["O", 0.4154, 0.1778, 0.7597], ["Ta", 0.5217, 0.8612, 0.9337], ["O", 0.6252, 0.0406, 0.7988], ["O", 0.2315, 0.0633, 0.9146], ["N", 0.2417, 0.5206, 0.7864], ["O", 0.4359, 0.2852, 0.6929], ["O", 0.1645, 0.8238, 0.6381], ["Ta", 0.4835, 0.6549, 0.6698], ["Mg", 0.318, 0.9792, 0.9426], ["Mg", 0.3688, 0.3802, 0.7225], ["O", 0.1551, 0.3294, 0.6396], ["O", 0.664, 0.1822, 0.7443], ["Mg", 0.9436, 0.5041, 0.7235], ["O", 0.6327, 0.607, 0.8735], ["N", 0.811, 0.0041, 0.6925], ["Ta", 0.2173, 0.8477, 0.8231], ["N", 0.058, 0.6725, 0.8027], ["O", 0.4758, 0.8134, 0.6842], ["O", 0.2191, 0.285, 0.7517], ["O", 0.2585, 0.0174, 0.8036], ["O", 0.5153, 0.5069, 0.9636], ["Mg", 0.3263, 0.3386, 0.6586], ["O", 0.4228, 0.9338, 0.9118], ["Mg", 0.3243, 0.826, 0.6606], ["O", 0.6652, 0.835, 0.6396], ["O", 0.9869, 0.4793, 0.9655], ["O", 0.4864, 0.0003, 0.6385], ["Mg", 0.4894, 0.0345, 0.769]]}, "definitions": "The barrier for holes is the channel's valence edge less the insulator's, and that for electrons is the insulator's conduction edge less the channel's. By our own rule, the glass's valence edge passes over one filled level for every 20 anions, which in oxides usually puts it 0.2 to 0.7 eV under the highest, and with nitrogen can put it further. Its conduction edge passes over up to as many empty levels that are spread over fewer than ten atoms.", "run_times": ["r²SCAN and HSE06 on the channel's crystal (8 atoms): 8 s on 16 vCPUs (Intel Xeon).", "melt, quench and vibrations of the glass with PET-MAD, 6 runs (109 atoms): 1,885 to 2,444 s each on 4 vCPUs (AMD EPYC).", "r²SCAN relaxation of the glass in the DFT code, 6 runs (109 atoms): 265 to 553 s each on 16 vCPUs (Intel Xeon).", "levels of the glass in the DFT code, once with HSE06 and twice with dielectric-dependent PBE0, 6 runs (109 atoms): 301 to 1,048 s each on 16 vCPUs (Intel Xeon).", "melt and quench of the insulator on the channel with PET-MAD, 10 runs (283 atoms): 1,303 to 3,992 s each on 16 vCPUs (AMD EPYC).", "r²SCAN relaxation of the stack in the DFT code, 10 runs (379 atoms): 223 to 575 s each on 16 vCPUs (Intel Xeon)."]}